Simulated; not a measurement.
{"title": "Selective deposition: H₂ [hydrogen] on what MoOF₄ [tetrafluorooxomolybdenum] leaves on amorphous HfO₂ with 6.7 OH per nm²", "notation": "A star marks what is bound to the surface. Where an atom is called the face's, it may be the fragment's.", "series": [{"series": "Selective deposition: H₂ [hydrogen] on what MoOF₄ [tetrafluorooxomolybdenum] leaves on each surface", "what_changes": "the surface"}, {"series": "Selective deposition: H₂ [hydrogen] on what each precursor leaves on amorphous HfO₂ with 6.7 OH per nm²", "what_changes": "the precursor"}, {"series": "Selective deposition: each co-reactant on what MoOF₄ [tetrafluorooxomolybdenum] leaves on amorphous HfO₂ with 6.7 OH per nm²", "what_changes": "the co-reactant"}], "method": {"slab": "The slab was cut from a glass that the learned potential PET-MAD-S 1.6 quenched from the melt, and that r²SCAN+rVV10 relaxed to zero stress. Its lower part is held, and carries three split water molecules. That potential placed the water, and annealed the slab, and r²SCAN+rVV10 then chose among several forms. It carries the product of the fastest first reaction that was found, O–H* + MoOF₄ → O–MoOF₃* + HF. For this record DFT relaxed all but the 49 held atoms of the slab's 109 (Hf₂₈MoH₁₃O₆₄F₃), in a periodic cell of 11.05 by 10.82 Å at 92° (1.19 nm²) that is 30 Å high.", "dft": "Plane-wave PAW DFT, with a cutoff of 570 eV (around which the plane waves fade out), the Γ point alone, Gaussian smearing of 0.01 eV and a dipole correction. Each gas is one molecule in a box, at the same cutoff. Structures were converged on r²SCAN+rVV10's own forces, to 0.03 eV/Å unless a doubt says otherwise, by our optimiser, in which a learned potential only chooses the next point. Each energy is then a single point with a search for lower electronic states, magnetic ones included. The values in HSE06-D3(BJ), optB88-vdW, rev-vdW-DF2 and ωB97M-V are such single points on r²SCAN+rVV10's structures, and not those methods' own minima or saddles.", "search_for_poses": "The bound state is the lowest unreacted one that the searches for reactions met, so only places near the reacting sites were tried.", "search_for_reactions": "The sorts of reaction were chosen by rule, from the molecule's groups and the face's sites. Each was searched with the potential PET-MAD (PET-MAD-S 1.6, learned from r²SCAN without spin), with D3(BJ) added, from many docked starts at a few sites of each kind, by climbing from half-made bonds and by driving them. A second search with a learned potential proposed further paths. DFT followed the likeliest paths of the likeliest sorts, going by their tops and by how firmly their products are held. A product is its own path's, and a lower one may lie at another site. A saddle has a negative curvature in DFT, and was followed down on both sides. No barrier was searched for between the gas, the bound state and a path's own start. A lower path, or another reaction altogether, may exist.", "warnings": "The optimiser's points go through the program's interface for dynamics, which can warn of a trajectory's energy whenever the search jumps to an unrelated structure. A real change of electronic state at a given structure shows against its single point, and is then listed as a doubt.", "states": "All of these are r²SCAN+rVV10's, unless a key names another method. An atom's number is its place in the cell, and a bonded neighbour is any atom within about 1.3 times the sum of the covalent radii, which at a saddle can be a mere contact. Energies count from the surface before the step, with any arriving gas far away. An imaginary wavenumber is from DFT's curvature along a direction that the optimiser's model gave, so its size is a lower limit. A slab's gap and edges are those of the whole thin slab at its k-points, surface states and underside included, so they aren't the material's own. Where a molecule has no bound empty level, its LUMO is a state of its box. The dipole is the whole cell's, and is positive where its positive end is on top. Positions are those of the molecule and the atoms that hold it, with the vacuum along +z."}, "known_errors": ["This method's transition states missed our check against measurements: r²SCAN+rVV10 put 18 of 19, mostly of small molecules on silicon and metals, lower against the gas than experiments do, and was off by 0.38 eV on average (76% of their mean size, or 3.7 decades in a rate at 250 °C), and rev-vdW-DF2 by 0.30 eV (59%). A second check judged r²SCAN+rVV10's mean errors by pass marks that we fixed beforehand. Its measurements are mostly of small molecules, and its desorptions mostly of weakly bound ones, near 200 K. The 55 free-energy barriers to desorption from metals were 22% off, mostly too high, which passes, but is no better than guessing one value for all (rev-vdW-DF2 was 30% off, mostly too low, and misses). Without Au and Ag r²SCAN+rVV10's error is 32%, which would miss. The 31 on bare oxides and graphite were 18% off, which passes (rev-vdW-DF2 was 29% off, and misses). The 20 prefactors of desorption were 1.5 decades off, mostly too high, which only just passes, but is no better than guessing one value for all. The 16 free-energy barriers to a first reaction on metals were 26% off, mostly too low, which misses (rev-vdW-DF2 was 26% off, mostly too low, and misses). The 14 free-energy barriers to a layer's decomposition on metals were 51% off, mostly too high, which misses, and is no better than guessing one value for all (rev-vdW-DF2 was 50% off, and misses). The worst was four times too high, in a perfect layer that left its fragments no free site, and 3 more layers gave no value. The 10 chances that a precursor reacts at a collision were 4.2 decades off, too high in 8, which misses, and is no better than guessing one value for all (rev-vdW-DF2 was 4.0 decades off, too high in 8, and misses). About half of those references are our estimates from the dose that saturates a face, whereas the calculation is for its best site. The 12 chances that H₂ or CH₄ reacts at a collision with a metal were 1.6 decades off, too high in 12, which passes (rev-vdW-DF2 was 1.0 decades off, too high in 10, and passes). The 43 full layers' densities were 27% off, which misses. On metals the outcome was right for 42 of 43 molecules that react on heating, and 18 of 27 that leave whole, which misses. Another 5 of its slowest cases hadn't ended. No rate was checked for a precursor of Mo, Ru or Hf, on a native oxide, or for any precursor on a layer.", "In r²SCAN+rVV10, 39 bound states moved by 0.02 eV on average (1% of the binding), and by 0.2 eV at most. The tops of 34 fastest reactions moved by 0.11 eV (11% of the barrier): four were lower by 0.1 to 0.5 eV, and three were higher, the worst by 0.8 and 1.2 eV. Once a slower reaction's top fell by 0.5 eV, which made it the fastest. Both searches share their potentials and their rules for sites, so they can miss the same path.", "Outside the rates, energies are electronic ones, extrapolated to no smearing, with no zero-point, thermal or entropy terms and no spin–orbit coupling. They hold for this slab and coverage, and the slab's size wasn't varied for this case.", "The face is one ideal slab, without steps, defects or impurities other than any that its description names, and it carries one such molecule in each cell.", "These are calculated steps on ideal slabs, and no forecast of whether or where a film grows, even where the methods agree. A rule that we built on such steps called 22 of 50 published cases of selective deposition rightly (44%), where always saying “no selectivity” gets 25."], "doubts": ["This is one patch of 1.2 nm² of one glass, whose sites differ from each other and from other patches'.", "The fragment is taken as given. By r²SCAN+rVV10 at 250 °C and 10 Pa it forms at 10^1.7 s⁻¹ for each site. That first reaction has doubts of its own.", "Some of these results are doubtful; see the notes after them."], "binding": {"value": {"quantity": "adsorption energy, which is negative where it binds. With its sign turned it's the barrier to desorption, if none lies in the way of adsorption", "eV": {"r²SCAN+rVV10": -0.08, "HSE06-D3(BJ)": -0.11, "optB88-vdW": -0.1, "rev-vdW-DF2": -0.08, "ωB97M-V": -0.09}, "agreement": "The slab's 5 methods with dispersion agree on the sign, and span 0.03 eV, about a value near zero."}, "held_by": "no bond or hydrogen bond, going by distances", "shortest_distances_Å": {"its H to the face's H": 2.26}, "states": {"the surface alone": {"bonded_neighbours_Å": {"O83": "Hf84 2.09, Hf69 2.18, Hf64 2.22", "H96": "O82 0.96"}, "bader_charges_e": {"O83": -1.36, "H96": 0.59}, "gap_eV": {"r²SCAN+rVV10": 2.14, "HSE06-D3(BJ)": 3.19}, "band_edges_from_the_vacuum_eV": {"r²SCAN+rVV10": {"highest_filled": -6.24, "lowest_empty": -4.11}, "HSE06-D3(BJ)": {"highest_filled": -6.94, "lowest_empty": -3.75}}, "dipole_e_Å": 0.08}, "the free molecule": {"bonded_neighbours_Å": {"H110": "H111 0.74", "H111": "H110 0.74"}, "bader_charges_e": {"H110": 0.0, "H111": 0.0}, "homo_lumo_gap_eV": {"r²SCAN+rVV10": 10.91, "HSE06-D3(BJ)": 11.49}}, "the bound molecule": {"bonded_neighbours_Å": {"O83": "Hf84 2.09, Hf69 2.18, Hf64 2.23", "H96": "O82 0.96", "H110": "H111 0.75", "H111": "H110 0.75"}, "bader_charges_e": {"O83": -1.36, "H96": 0.6, "H110": -0.02, "H111": 0.02, "sum over the atoms from the gas": 0.0}, "gap_eV": {"r²SCAN+rVV10": 2.14, "HSE06-D3(BJ)": 3.19}, "dipole_e_Å": 0.08}}, "vibrations": {"method": "r²SCAN+rVV10, harmonic, with imaginary wavenumbers written as negative", "moving_atoms": "H2", "zero_point_energy_less_the_reactants_eV": 0.06, "wavenumbers_per_cm": [4353, 432, 299, 180, 112, 86]}, "positions_Å": "Hf64 2.26 10.09 14.76; Hf69 -0.89 8.60 14.75; O82 3.14 10.69 16.69; O83 0.99 8.62 15.86; Hf84 1.93 6.81 15.37; H96 2.66 10.58 17.52; H110 1.81 9.03 19.06; H111 1.40 8.95 18.44"}, "reactions": [{"sort": "transfer of its hydrogen to the fragment's F", "equation": "MoOF₃* + H₂ → MoHOF₂* + HF", "reacting_bonds": {"where_the_path's_search_began": "at the grafted Mo, with the molecule's hydrogen going straight to the F", "bonds_to_form": ["H111–F109", "Mo105–H110"], "bonds_to_break": ["H110–H111"], "bonds_free_to_break_or_stay": ["Hf71–F109", "Mo105–F109"]}, "outcome": "Two saddles were found on the path.", "doubts": ["Where a top has no imaginary vibration, its softest one is taken as the reaction's.", "Some of these results are doubtful; see the notes after them."], "values": [{"quantity": "barrier, from the bound molecule to the highest saddle", "eV": {"r²SCAN+rVV10": 1.06, "HSE06-D3(BJ)": 0.97, "optB88-vdW": 1.02, "rev-vdW-DF2": 0.98, "ωB97M-V": 1.16}, "agreement": "The slab's 5 methods with dispersion span 0.19 eV, or 18% of r²SCAN+rVV10's value."}, {"quantity": "energy of the highest saddle, from the reactants apart", "eV": {"r²SCAN+rVV10": 0.97, "HSE06-D3(BJ)": 0.86, "optB88-vdW": 0.92, "rev-vdW-DF2": 0.91, "ωB97M-V": 1.06}, "agreement": "The slab's 5 methods with dispersion agree on the sign, and span 0.20 eV, or 21% of r²SCAN+rVV10's value."}, {"quantity": "reaction energy with all the products on the surface, from the reactants apart", "eV": {"r²SCAN+rVV10": 0.89, "HSE06-D3(BJ)": 0.7, "optB88-vdW": 0.92, "rev-vdW-DF2": 0.88, "ωB97M-V": 0.89}, "agreement": "The slab's 5 methods with dispersion agree on the sign, and span 0.22 eV, or 25% of r²SCAN+rVV10's value."}, {"quantity": "reaction energy with the by-product in the gas, from the reactants apart", "eV": {"r²SCAN+rVV10": 1.49, "HSE06-D3(BJ)": 1.03, "optB88-vdW": 1.47, "rev-vdW-DF2": 1.35, "ωB97M-V": 1.27}, "agreement": "The slab's 5 methods with dispersion agree on the sign, and span 0.46 eV, or 31% of r²SCAN+rVV10's value."}, {"quantity": "desorption energy of the by-product, which includes the surface's relaxation afterwards, with no barrier searched for", "eV": {"r²SCAN+rVV10": 0.6, "HSE06-D3(BJ)": 0.33, "optB88-vdW": 0.55, "rev-vdW-DF2": 0.47, "ωB97M-V": 0.39}, "agreement": "The slab's 5 methods with dispersion agree on the sign, and span 0.27 eV, or 45% of r²SCAN+rVV10's value."}], "notes": ["Where two minima follow each other on the path, the saddle between them wasn't located. They can differ in conformation or in bonding.", "HSE06-D3(BJ)'s values are less sure, since the program warned of the surface after the step (dispersion reference change)."], "states": [{"state": "the path's start", "is": "a minimum", "energy_eV": -0.08, "lengths_Å": {"H111–F109": 5.05, "Mo105–H110": 4.89, "H110–H111": 0.75, "Hf71–F109": 2.19, "Mo105–F109": 2.09}, "bonded_neighbours_Å": {"Hf71": "O56 2.05, O80 2.06, O70 2.11, O61 2.19, O67 2.21, O100 2.21, F109 2.19", "Mo105": "O106 1.70, O100 1.75, O103 2.24, F107 1.85, F108 1.93, F109 2.09", "F109": "Mo105 2.09, Hf71 2.19", "H110": "H111 0.75", "H111": "H110 0.75"}, "bader_charges_e": {"Hf71": 2.76, "Mo105": 2.92, "F109": -0.74, "H110": -0.02, "H111": 0.02, "sum over the atoms from the gas": 0.0}, "gap_eV": {"r²SCAN+rVV10": 2.14, "HSE06-D3(BJ)": 3.19}, "dipole_e_Å": 0.08}, {"state": "saddle 1", "is": "a saddle", "energy_eV": 0.5, "lengths_Å": {"H111–F109": 3.08, "Mo105–H110": 3.44, "H110–H111": 0.75, "Hf71–F109": 2.03, "Mo105–F109": 2.76}, "angles_deg": {"H110–H111–F109": 97, "Hf71–F109–H111": 169, "Mo105–F109–H111": 82, "H111–H110–Mo105": 119, "F109–Mo105–H110": 62}, "imaginary_wavenumber_per_cm": 65, "bonded_neighbours_Å": {"Hf71": "F109 2.03, O56 2.07, O80 2.07, O70 2.11, O67 2.22, O100 2.24, O61 2.28", "Mo105": "O106 1.67, O100 1.75, O103 2.11, F107 1.84, F108 1.95", "F109": "Hf71 2.03", "H110": "H111 0.75", "H111": "H110 0.75"}, "bader_charges_e": {"Hf71": 2.77, "Mo105": 2.85, "F109": -0.78, "H110": 0.01, "H111": -0.01}, "gap_eV": {"r²SCAN+rVV10": 2.23, "HSE06-D3(BJ)": 3.27}, "dipole_e_Å": -0.04}, {"state": "intermediate 1", "is": "a minimum", "energy_eV": -0.02, "lengths_Å": {"H111–F109": 3.13, "Mo105–H110": 4.67, "H110–H111": 0.75, "Hf71–F109": 2.02, "Mo105–F109": 3.52}}, {"state": "intermediate 2", "is": "a minimum", "energy_eV": 0.14, "lengths_Å": {"H111–F109": 2.77, "Mo105–H110": 4.35, "H110–H111": 0.75, "Hf71–F109": 2.0, "Mo105–F109": 3.79}}, {"state": "saddle 2", "is": "a saddle", "energy_eV": 0.97, "lengths_Å": {"H111–F109": 1.36, "Mo105–H110": 1.94, "H110–H111": 0.85, "Hf71–F109": 2.1, "Mo105–F109": 3.37}, "angles_deg": {"H110–H111–F109": 174, "Hf71–F109–H111": 114, "Mo105–F109–H111": 31, "H111–H110–Mo105": 105, "F109–Mo105–H110": 38}, "imaginary_wavenumber_per_cm": 107, "bonded_neighbours_Å": {"Hf71": "O56 2.02, O80 2.08, O70 2.12, O100 2.19, O61 2.23, O67 2.24, F109 2.10", "Mo105": "O106 1.69, O100 1.75, O103 2.21, F107 1.84, F108 1.93, H110 1.94", "F109": "Hf71 2.10", "H110": "H111 0.85, Mo105 1.94", "H111": "H110 0.85"}, "bader_charges_e": {"Hf71": 2.77, "Mo105": 2.84, "F109": -0.74, "H110": -0.31, "H111": 0.38}, "gap_eV": {"r²SCAN+rVV10": 2.02, "HSE06-D3(BJ)": 3.03}, "dipole_e_Å": 0.09}, {"state": "the path's end", "is": "a minimum", "energy_eV": 0.89, "lengths_Å": {"H111–F109": 1.02, "Mo105–H110": 1.78, "H110–H111": 1.14, "Hf71–F109": 2.31, "Mo105–F109": 3.39}, "bonded_neighbours_Å": {"Hf71": "O56 2.03, O80 2.06, O70 2.11, O100 2.14, O61 2.18, O67 2.22, F109 2.31", "Mo105": "O106 1.70, O100 1.78, O103 2.26, H110 1.78, F107 1.87, F108 1.94", "F109": "H111 1.02, Hf71 2.31", "H110": "Mo105 1.78", "H111": "F109 1.02"}, "bader_charges_e": {"Hf71": 2.75, "Mo105": 2.79, "F109": -0.75, "H110": -0.39, "H111": 0.62}, "gap_eV": {"r²SCAN+rVV10": 2.49, "HSE06-D3(BJ)": 3.57}, "dipole_e_Å": -0.1}, {"state": "the surface after the step", "is": "a minimum", "lengths_Å": {"Mo105–H110": 1.72}, "bonded_neighbours_Å": {"Hf71": "O80 2.04, O56 2.06, O70 2.09, O100 2.09, O61 2.14, O67 2.17", "Mo105": "O106 1.70, O100 1.79, O103 2.26, H110 1.72, F107 1.89, F108 1.96", "H110": "Mo105 1.72"}, "bader_charges_e": {"Hf71": 2.73, "Mo105": 2.73, "H110": -0.32}, "gap_eV": {"r²SCAN+rVV10": 2.77, "HSE06-D3(BJ)": 3.9}, "band_edges_from_the_vacuum_eV": {"r²SCAN+rVV10": {"highest_filled": -6.63, "lowest_empty": -3.86}, "HSE06-D3(BJ)": {"highest_filled": -7.37, "lowest_empty": -3.48}}, "dipole_e_Å": -0.16}, {"state": "the leaving gas", "is": "a molecule of HF", "lengths_Å": {"H111–F109": 0.92}, "bonded_neighbours_Å": {"F109": "H111 0.92", "H111": "F109 0.92"}, "bader_charges_e": {"F109": -0.72, "H111": 0.72}, "homo_lumo_gap_eV": {"r²SCAN+rVV10": 9.73, "HSE06-D3(BJ)": 10.74}}], "positions_Å": {"saddle 2": "O56 6.83 6.83 13.42; O61 8.25 4.71 14.79; O67 7.97 8.77 14.86; O70 5.88 5.24 15.87; Hf71 7.36 6.67 15.37; O80 9.42 6.84 15.59; O100 7.19 6.97 17.53; O103 5.13 5.52 18.49; Mo105 6.18 7.42 18.89; O106 6.52 9.08 19.01; F107 7.02 6.64 20.34; F108 4.48 7.56 19.78; F109 5.67 7.89 15.59; H110 4.85 8.07 17.64; H111 5.21 7.98 16.88", "the surface after the step": "O56 6.77 6.86 13.47; O61 8.29 4.72 14.80; O67 7.88 8.72 14.92; O70 5.83 5.42 15.77; Hf71 7.50 6.63 15.38; O80 9.52 6.82 15.60; O100 7.24 7.11 17.40; O103 5.16 5.51 18.36; Mo105 5.97 7.61 18.56; O106 6.27 9.27 18.72; F107 6.30 6.80 20.23; F108 4.10 7.78 19.14; H110 5.05 7.73 17.10"}, "notes_on_the_results": {"doubts": ["Its top has no imaginary vibration among the atoms that were moved, so it's very flat, or needs more of the face to move."]}}, {"sort": "transfer of its hydrogen to the fragment's O", "equation": "MoOF₃* + H₂ → MoHF₃(OH)*", "reacting_bonds": {"where_the_path's_search_began": "at the grafted Mo, with the molecule's hydrogen going straight to the O", "bonds_to_form": ["H111–O106", "Mo105–H110"], "bonds_to_break": ["H110–H111"]}, "outcome": "One saddle was found on the path.", "values": [{"quantity": "barrier, from the bound molecule to the highest saddle", "eV": {"r²SCAN+rVV10": 1.91, "HSE06-D3(BJ)": 1.99, "optB88-vdW": 2.0, "rev-vdW-DF2": 1.91, "ωB97M-V": 2.17}, "agreement": "The slab's 5 methods with dispersion span 0.26 eV, or 14% of r²SCAN+rVV10's value."}, {"quantity": "energy of the highest saddle, from the reactants apart", "eV": {"r²SCAN+rVV10": 1.82, "HSE06-D3(BJ)": 1.88, "optB88-vdW": 1.9, "rev-vdW-DF2": 1.83, "ωB97M-V": 2.08}, "agreement": "The slab's 5 methods with dispersion agree on the sign, and span 0.26 eV, or 14% of r²SCAN+rVV10's value."}, {"quantity": "reaction energy with all the products on the surface, from the reactants apart", "eV": {"r²SCAN+rVV10": 0.66, "HSE06-D3(BJ)": 0.55, "optB88-vdW": 0.76, "rev-vdW-DF2": 0.73, "ωB97M-V": 0.54}, "agreement": "The slab's 5 methods with dispersion agree on the sign, and span 0.22 eV, or 33% of r²SCAN+rVV10's value."}], "states": [{"state": "the saddle", "is": "a saddle", "energy_eV": 1.82, "lengths_Å": {"H111–O106": 1.26, "Mo105–H110": 1.87, "H110–H111": 1.01}, "angles_deg": {"H110–H111–O106": 143, "H111–H110–Mo105": 74}, "imaginary_wavenumber_per_cm": 1568, "bonded_neighbours_Å": {"Mo105": "O100 1.75, O106 1.83, O103 2.14, H110 1.87, H111 1.87, F107 1.87, F108 1.96, F109 2.18", "O106": "Mo105 1.83", "H110": "Mo105 1.87", "H111": "Mo105 1.87"}, "bader_charges_e": {"Mo105": 2.84, "O106": -0.95, "H110": -0.26, "H111": 0.39, "sum over the atoms from the gas": 0.13}, "gap_eV": {"r²SCAN+rVV10": 2.04, "HSE06-D3(BJ)": 3.06}, "dipole_e_Å": 0.1}, {"state": "the path's end", "is": "a minimum", "energy_eV": 0.66, "lengths_Å": {"H111–O106": 0.96, "Mo105–H110": 1.66, "H110–H111": 1.96}, "bonded_neighbours_Å": {"Mo105": "H110 1.66, O100 1.73, O106 1.97, O103 2.14, F107 1.90, F108 1.94, F109 2.17", "O106": "H111 0.96, Mo105 1.97", "H110": "Mo105 1.66", "H111": "O106 0.96"}, "bader_charges_e": {"Mo105": 2.72, "O106": -1.12, "H110": -0.17, "H111": 0.59, "sum over the atoms from the gas": 0.42}, "gap_eV": {"r²SCAN+rVV10": 2.29, "HSE06-D3(BJ)": 3.35}, "dipole_e_Å": 0.17}]}], "rates": {"about": "Rates are by transition-state theory, from each named method's energies on r²SCAN+rVV10's structures, with a value for each temperature. The spread is the range of the methods' logarithms. rev-vdW-DF2 and optB88-vdW are close kin, so their agreement shows little. Gases are ideal, with their translation, rigid rotation, symmetry number and spin. Calculated vibrations are r²SCAN+rVV10's harmonic ones, of the whole molecule and of the surface's light atoms that it engages. A small imaginary one counts as real, and any under 50 cm⁻¹ is raised to that. Estimated vibrations come from a rule of ours, which turns a gas's rigid motions into soft vibrations and is fitted to calculated ones, so their prefactors are only typical ones. On 919 calculated states, most of them outside that fit, it misses the free energy's thermal part by 12% on average (about 13-fold in a rate at 280 °C), and by far more with bulky ligands, so it's shifted to match a like calculated state where there is one. Where H₂ meets a precursor's fragment, the estimate for a top or an added product is instead the median of the like calculated ones, which misses those by 7% on average. Every site is taken to cover 0.2 nm², to match the calculated one, to ignore its neighbours and to trap each molecule that strikes it while it's empty. Desorption follows from that by detailed balance. “At once” marks a constant over kT/h, about 10¹³ s⁻¹, where this theory fails and no spread is given. A reaction's rate is how fast an unreacted site is converted for good, if that were its only reaction. A product can fall back until its by-product leaves, or until a further step uses it up, which is assumed to take a second. Only the time that a site spends unreacted is counted, so a rate can exceed that step's. The rate includes the wait for a molecule, so it can't exceed the collisions, and methods that all reach that limit may still differ on the barrier. Tunnelling, other conformers and a weakly bound molecule's free gliding are left out, so the spread isn't the whole error. These are single steps on an ideal face, and not rates of growth.", "celsius": [150, 250, 350, 450], "gas_pressure_Pa": 10, "log10_collisions_with_a_site_per_second": [5.3, 5.2, 5.2, 5.1], "the_whole_molecule": {"vibrations": "calculated", "entropy_of_adsorption_J_per_mol_K_at_250_C_and_1_bar": -77, "desorption": {"log10_rate_constant_per_second": {"r²SCAN+rVV10": ["at once", "at once", 13.1, 13.0], "rev-vdW-DF2": ["at once", "at once", "at once", 13.1], "optB88-vdW": [12.9, 12.9, 12.9, 12.9], "HSE06-D3(BJ)": [12.8, 12.9, 12.9, 12.9], "ωB97M-V": ["at once", 13.0, 13.0, 13.0], "spread": [null, null, null, 0.2]}}, "log10_share_of_sites_taken_if_it_did_not_react": {"r²SCAN+rVV10": [-7.8, -7.9, -7.9, -7.9], "rev-vdW-DF2": [-7.9, -7.9, -7.9, -7.9], "optB88-vdW": [-7.6, -7.7, -7.8, -7.8], "HSE06-D3(BJ)": [-7.5, -7.6, -7.7, -7.7], "ωB97M-V": [-7.7, -7.8, -7.8, -7.8], "spread": [0.4, 0.3, 0.2, 0.2]}}, "reactions": [{"equation": "MoOF₃* + H₂ → MoHOF₂* + HF", "vibrations": "calculated", "over_its_transition_state_from_the_bound_molecule": {"log10_prefactor_per_second_at_250_C": 10.4, "arrhenius_activation_energy_eV_at_250_C": {"r²SCAN+rVV10": 1.06, "rev-vdW-DF2": 0.99, "optB88-vdW": 1.02, "HSE06-D3(BJ)": 0.97, "ωB97M-V": 1.16}, "log10_rate_constant_per_second": {"r²SCAN+rVV10": [-2.3, 0.1, 1.8, 2.9], "rev-vdW-DF2": [-1.4, 0.8, 2.4, 3.4], "optB88-vdW": [-1.9, 0.5, 2.1, 3.2], "HSE06-D3(BJ)": [-1.3, 1.0, 2.5, 3.5], "ωB97M-V": [-3.5, -0.8, 0.9, 2.2], "spread": [2.2, 1.8, 1.6, 1.3]}}, "log10_reverse_rate_constant_per_second": {"r²SCAN+rVV10": [12.1, 12.3, 12.4, 12.5], "rev-vdW-DF2": [12.9, 12.9, 12.9, 12.9], "optB88-vdW": ["at once", "at once", 13.1, 13.1], "HSE06-D3(BJ)": [11.2, 11.5, 11.8, 11.9], "ωB97M-V": [11.1, 11.4, 11.7, 11.9], "spread": [null, null, 1.4, 1.2]}, "desorption_of_its_by_product": {"log10_prefactor_per_second_at_250_C": 16.2, "arrhenius_activation_energy_eV_at_250_C": {"r²SCAN+rVV10": 0.56, "rev-vdW-DF2": 0.43, "optB88-vdW": 0.52, "ωB97M-V": 0.35}, "log10_rate_constant_per_second": {"r²SCAN+rVV10": [9.5, 10.8, 11.7, 12.3], "rev-vdW-DF2": [11.1, 12.0, 12.7, 13.2], "optB88-vdW": [10.1, 11.2, 12.0, 12.6], "HSE06-D3(BJ)": [12.7, "at once", "at once", "at once"], "ωB97M-V": [12.1, 12.9, "at once", "at once"], "spread": [3.2, null, null, null]}}, "log10_chance_that_a_colliding_molecule_reacts_before_it_leaves": {"r²SCAN+rVV10": [-18.0, -14.4, -12.1, -10.5], "rev-vdW-DF2": [-16.4, -13.2, -11.2, -9.8], "optB88-vdW": [-17.8, -14.3, -11.9, -10.3], "HSE06-D3(BJ)": [-14.1, -11.9, -10.4, -9.3], "ωB97M-V": [-16.5, -13.9, -12.0, -10.7], "spread": [3.9, 2.5, 1.7, 1.4]}, "log10_rate_per_site_per_second_if_it_were_the_only_reaction": {"r²SCAN+rVV10": [-12.7, -9.2, -6.9, -5.4], "rev-vdW-DF2": [-11.2, -8.0, -6.0, -4.7], "optB88-vdW": [-12.6, -9.1, -6.8, -5.2], "HSE06-D3(BJ)": [-8.8, -6.7, -5.2, -4.2], "ωB97M-V": [-11.3, -8.6, -6.9, -5.6], "spread": [3.9, 2.5, 1.7, 1.4]}}, {"equation": "MoOF₃* + H₂ → MoHF₃(OH)*", "note": "By r²SCAN+rVV10 at 150 °C its product mostly falls back, so its rate rests on the assumed further step, and would be higher if that is quicker.", "vibrations": "calculated and estimated", "over_its_transition_state_from_the_bound_molecule": {"log10_prefactor_per_second_at_250_C": 10.5, "log10_rate_constant_per_second": {"r²SCAN+rVV10": [-11.8, -7.6, -4.7, -2.6], "rev-vdW-DF2": [-11.8, -7.6, -4.7, -2.6], "optB88-vdW": [-12.9, -8.4, -5.4, -3.2], "HSE06-D3(BJ)": [-12.8, -8.4, -5.3, -3.1], "ωB97M-V": [-15.0, -10.1, -6.8, -4.4], "spread": [3.2, 2.5, 2.1, 1.8]}}, "log10_rate_per_site_per_second_if_it_were_the_only_reaction": {"r²SCAN+rVV10": [-20.3, -18.3, -17.1, -16.2], "rev-vdW-DF2": [-21.0, -19.0, -17.6, -16.7], "optB88-vdW": [-21.5, -19.3, -17.9, -16.9], "HSE06-D3(BJ)": [-20.4, -17.3, -16.2, -15.4], "ωB97M-V": [-22.7, -18.0, -16.1, -15.4], "spread": [2.4, 2.0, 1.8, 1.5]}}]}, "notes_on_the_results": {"doubts": ["D3's coefficients for Mo switch near these structures, by a step of about 0.08 eV for each such atom, so HSE06-D3(BJ)'s values are less sure."]}, "run_times": ["r²SCAN+rVV10 relaxation, with the learned potential PET-MAD choosing the steps, 8 runs (109 to 111 atoms): 58 to 177 s each on 16 vCPUs (AMD EPYC, Intel Xeon).", "r²SCAN+rVV10 single point, with a search for lower electronic states, 17 runs (109 to 111 atoms): 97 to 444 s each on 16 vCPUs (AMD EPYC, Intel Xeon).", "r²SCAN+rVV10 relaxation of a molecule in the DFT code, with the learned potential PET-MAD choosing the steps, 2 runs (2 atoms): 11 to 17 s each on 8 vCPUs (AMD EPYC).", "r²SCAN+rVV10 single point of a molecule in the DFT code, with a search for lower electronic states, 2 runs (2 atoms): 14 to 77 s each on 8 vCPUs (AMD EPYC, Intel Xeon).", "search for the step's paths with the learned potential PET-MAD and D3(BJ), 2 runs (111 atoms): 1,562 to 2,316 s each on 16 vCPUs (Intel Xeon).", "first guesses at the step's saddles with the learned potential PET-MAD and D3(BJ), 2 runs (111 atoms): 349 to 520 s each on 16 vCPUs (Intel Xeon).", "searches for saddles and their ends with a learned potential, and not DFT, 6 runs (111 atoms): 17 to 219 s each on one shared H100.", "turning groups about their bonds, with no energies, 2 runs: 2 s each on 4 vCPUs (Intel Xeon).", "checks of the proposed structures with the learned potential PET-MAD and D3(BJ), 2 runs (111 atoms): 127 to 145 s each on 8 vCPUs (Intel Xeon).", "r²SCAN+rVV10 search for saddles and their ends in the DFT code, with the learned potential PET-MAD choosing the steps, 2 runs (111 atoms): 622 to 772 s each on 32 vCPUs (AMD EPYC).", "r²SCAN+rVV10 search for saddles and their ends in the DFT code, with the learned potential PET-MAD choosing the steps (111 atoms): 1,769 s on 16 vCPUs (AMD EPYC).", "anneals by molecular dynamics, and relaxations with a learned potential, and not DFT, 2 runs (109 to 111 atoms): 41 to 67 s each on one shared H100.", "rev-vdW-DF2 single point of a molecule in the DFT code, with a search for lower electronic states, 2 runs (2 atoms): 11 to 20 s each on 8 vCPUs (AMD EPYC, Intel Xeon).", "optB88-vdW single point of a molecule in the DFT code, with a search for lower electronic states, 2 runs (2 atoms): 9 to 21 s each on 8 vCPUs (AMD EPYC, Intel Xeon).", "HSE06-D3(BJ) single point of a molecule in the DFT code, with a search for lower electronic states, 2 runs (2 atoms): 13 to 23 s each on 8 vCPUs (AMD EPYC, Intel Xeon).", "ωB97M-V single point of a molecule in the DFT code, with a search for lower electronic states, 2 runs (2 atoms): 33 to 62 s each on 8 vCPUs (AMD EPYC, Intel Xeon).", "rev-vdW-DF2 single point, with a search for lower electronic states (109 atoms): 161 s on 16 vCPUs (Intel Xeon).", "optB88-vdW single point, with a search for lower electronic states (109 atoms): 303 s on 16 vCPUs (Intel Xeon).", "HSE06-D3(BJ) single point, with a search for lower electronic states (109 atoms): 677 s on 16 vCPUs (Intel Xeon).", "ωB97M-V single point, with a search for lower electronic states (109 atoms): 3,353 s on 16 vCPUs (Intel Xeon).", "rev-vdW-DF2 single points on 5 structures in the DFT code, with a search for lower electronic states (111 atoms): 953 s on 16 vCPUs (Intel Xeon).", "optB88-vdW single points on 5 structures in the DFT code, with a search for lower electronic states (111 atoms): 1,139 s on 16 vCPUs (Intel Xeon).", "HSE06-D3(BJ) single points on 5 structures in the DFT code, with a search for lower electronic states (111 atoms): 3,500 s on 16 vCPUs (AMD EPYC).", "ωB97M-V single points on 5 structures in the DFT code, with a search for lower electronic states (111 atoms): 7,653 s on 16 vCPUs (AMD EPYC).", "rev-vdW-DF2 single points on 3 structures in the DFT code, with a search for lower electronic states (111 atoms): 501 s on 16 vCPUs (Intel Xeon).", "optB88-vdW single points on 3 structures in the DFT code, with a search for lower electronic states (111 atoms): 209 s on 16 vCPUs (AMD EPYC).", "HSE06-D3(BJ) single points on 3 structures in the DFT code, with a search for lower electronic states (111 atoms): 4,120 s on 16 vCPUs (Intel Xeon).", "ωB97M-V single points on 3 structures in the DFT code, with a search for lower electronic states (111 atoms): 11,757 s on 16 vCPUs (Intel Xeon).", "r²SCAN+rVV10 force constants by finite differences in the DFT code, 6 runs (109 to 111 atoms): 121 to 593 s each on 16 vCPUs (AMD EPYC, Intel Xeon).", "r²SCAN+rVV10 force constants by finite differences in the DFT code, 2 runs (2 atoms): 23 to 70 s each on 8 vCPUs (AMD EPYC, Intel Xeon)."]}